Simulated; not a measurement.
{"formula": "C16H22ORu", "space_group": "P-1", "property": "Bader charges", "method": {"name": "r²SCAN+rVV10, with Bader's analysis of the density", "program": "our DFT code", "known_error": "In our tests on over 100 crystals, our DFT code's and VASP's mean charges of an element differed by 0.01 e in the median, and by about 0.3 e at most, in perchlorates, where our DFT code's match a calculation with all the electrons."}, "notes": ["Sites are numbered by element in the order of the structure's list, and are given only where an element's atoms differ by 0.05 e or more.", "A Bader charge is not an oxidation state: in a salt it's usually smaller, and in an alloy it also counts how the atoms share the space.", "Our own script averages the atoms' charges, and gives any maximum of the density on a bond between two like atoms of a non-metal or metalloid to those atoms.", "The remaining notes are on the crystal's structure and ground state.", "In a crystal of molecules, the gap in r²SCAN+rVV10 was typically 35 to 45% narrower than by G₀W₀ in our tests."], "values": {"mean_charges_e": {"Ru": 0.8, "H": 0.02, "C": 0.0, "O": -1.22}, "charges_of_unlike_sites_e": {"H1": 0.05, "H2": 0.02, "H3": 0.0, "H4": -0.01, "H5": 0.04, "H6": 0.0, "H7": 0.0, "H8": 0.06, "H9": 0.03, "H10": 0.0, "H11": -0.01, "H12": 0.02, "H13": 0.01, "H14": 0.03, "H15": 0.03, "H16": 0.04, "H17": 0.03, "H18": 0.0, "H19": 0.01, "H20": 0.0, "H21": 0.04, "H22": 0.01, "C1": 0.03, "C2": -0.14, "C3": -0.19, "C4": -0.09, "C5": -0.14, "C6": -0.1, "C7": -0.02, "C8": 0.06, "C9": 0.02, "C10": -0.01, "C11": 0.06, "C12": -0.18, "C13": 0.97, "C14": -0.16, "C15": -0.13, "C16": 0.03}, "mean_basin_volumes_Å3": {"Ru": 13.2, "H": 6.6, "C": 8.8, "O": 19.0}}, "structure": {"cell": {"a": 7.254, "b": 8.39, "c": 11.68, "alpha": 99.8, "beta": 100.08, "gamma": 108.7}, "sites": [["Ru", "2i", 0.1558, 0.1937, 0.2341], ["H", "2i", 0.0281, 0.2262, 0.0013], ["H", "2i", 0.0276, 0.1504, 0.784], ["H", "2i", 0.0672, 0.3672, 0.5069], ["H", "2i", 0.0723, 0.5701, 0.6654], ["H", "2i", 0.0395, 0.1969, 0.5796], ["H", "2i", 0.1113, 0.4519, 0.7717], ["H", "2i", 0.139, 0.6903, 0.1428], ["H", "2i", 0.2056, 0.7813, 0.8737], ["H", "2i", 0.2249, 0.0888, 0.8614], ["H", "2i", 0.2379, 0.7788, 0.6008], ["H", "2i", 0.2346, 0.6919, 0.3683], ["H", "2i", 0.2461, 0.9597, 0.3461], ["H", "2i", 0.2506, 0.5121, 0.005], ["H", "2i", 0.2801, 0.324, 0.5713], ["H", "2i", 0.3519, 1.003, 0.6176], ["H", "2i", 0.3716, 0.917, 0.7446], ["H", "2i", 0.3566, 0.4741, 0.4251], ["H", "2i", 0.3977, 0.7483, 0.2047], ["H", "2i", 0.4114, 0.1706, 0.4407], ["H", "2i", 0.419, 0.4147, 0.8449], ["H", "2i", 0.4342, 0.6145, 0.6938], ["H", "2i", 0.4783, 0.3636, 0.0807], ["C", "2i", 0.0224, 0.5285, 0.742], ["C", "2i", 0.0551, 0.684, 0.8408], ["C", "2i", 0.0901, 0.0494, 0.7893], ["C", "2i", 0.0863, 0.9385, 0.6797], ["C", "2i", 0.0785, 0.3233, 0.0855], ["C", "2i", 0.099, 0.1378, 0.4077], ["C", "2i", 0.123, 0.2642, 0.5219], ["C", "2i", 0.2016, 0.581, 0.2929], ["C", "2i", 0.2522, 0.6422, 0.1824], ["C", "2i", 0.2703, 0.905, 0.6602], ["C", "2i", 0.2568, 0.4871, 0.0943], ["C", "2i", 0.2655, 0.0948, 0.3794], ["C", "2i", 0.2675, 0.0831, 0.1273], ["C", "2i", 0.3217, 0.4698, 0.3299], ["C", "2i", 0.4422, 0.4166, 0.2612], ["C", "2i", 0.454, 0.4637, 0.1429], ["O", "2i", 0.3424, 0.0122, 0.0677]], "relaxed_in": "r²SCAN+rVV10", "starting_structure": "a measured one from the Crystallography Open Database"}, "ground_state": {"method": "r²SCAN+rVV10", "program": "our DFT code", "energy_above_hull_meV_per_atom": 144, "magnetic_order": "none"}, "notes_on_the_results": {"notes": ["The remaining notes are on the crystal's structure and ground state.", "Its volume ends 7% smaller than in the measured structure from which it began. The calculation leaves out thermal and zero-point expansion."]}, "run_times": {"this_property": ["Our DFT code, r²SCAN+rVV10 single point with Bader charges (80 atoms, 60 k-points): 65 s on 16 vCPUs (Intel Xeon)."]}}